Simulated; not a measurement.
{"formula": "Ti2Pt8Si", "space_group": "Immm", "property": "plasma frequency and Fermi velocity", "method": {"name": "r²SCAN", "program": "The DFT code and BoltzTraP2 26.3.1", "known_error": "In our tests on 28 metals, its plasma frequencies missed the measured ones by 13% in the median and were mostly too high, most of all in the magnets Fe and FeSn, at 1.7 and 2.6 times the measured."}, "notes": ["BoltzTraP2 interpolated the bands from 12926 irreducible k-points. The sums over the Fermi surface are at 300 K, without spin–orbit coupling. The plasma frequency is Drude's, unscreened. All electrons are taken to have one mean free path λ, which isn't calculated. Correlations that make electrons heavier are left out."], "structure": {"cell": {"a": 4.439, "b": 5.624, "c": 13.446}, "sites": [["Ti", "4i", 0, 0, 0.1879], ["Pt", "4g", 0, 0.2453, 0], ["Pt", "4j", 0.5, 0, 0.3128], ["Pt", "8l", 0, 0.2588, 0.3651], ["Si", "2c", 0.5, 0.5, 0]], "relaxed_in": "r²SCAN", "starting_structure": "a calculated one from the Alexandria database"}, "values": {"plasma_frequency_eV": 1.87, "rms_fermi_velocity_1e5_m_per_s": 3.21, "resistivity_times_mean_free_path_1e-16_ohm_m2": 53.7, "lowest_plasma_frequency_eV": 1.74, "highest_plasma_frequency_eV": 2.04, "resistivity_times_mean_free_path_along_best_axis_1e-16_ohm_m2": 39.4, "resistivity_times_mean_free_path_along_worst_axis_1e-16_ohm_m2": 73.6}, "ground_state": {"method": "r²SCAN", "program": "dft", "energy_above_hull_meV_per_atom": 97, "magnetic_order": "none"}, "notes_on_the_results": {"notes": ["The plasma frequency is 2.04 eV along a, 1.82 along b and 1.74 along c, with a root mean square of 1.87. On their own k-mesh, these sums have 0.20 states per eV and atom at the Fermi level.", "The resistivity times λ is 39.4 × 10⁻¹⁶ Ω m² along a, 59.1 along c and 73.6 along b, with a harmonic mean of 53.7."]}, "run_times": {"this_property": ["r²SCAN single point with band energies, 26 runs (11 atoms, 243 k-points): from 17 s (bands at 1,077 k-points) to 61 s (bands at 1,024 k-points) on 16 vCPUs, summing to 16 min.", "BoltzTraP2, band interpolation and Boltzmann transport, 4 runs (11 atoms): from 2 s (6 bands, 93 irreducible k-points) to 14 s (7 bands, 1,513 irreducible k-points) on 4 vCPUs (AMD EPYC), summing to 24 s.", "BoltzTraP2, band interpolation and Boltzmann transport, 2 runs (11 atoms, 7 bands): 50 s (4,098 irreducible k-points) and 10 min (12,926 irreducible k-points) on 32 vCPUs.", "Together these used 10 vCPU-hours."]}}